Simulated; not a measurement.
{"formula": "RbZnNpTe3", "space_group": "Cmcm", "property": "Mössbauer parameters", "of": {"nucleus": "237Np"}, "method": {"name": "r²SCAN+rVV10", "program": "dft", "known_error": "In our tests its isomer shifts missed 6 measured ones by 6 mm/s on average, of a range of 92."}, "notes": ["The parameters are for atoms at rest. They are calculated with harder PAW data than usual. Velocities are for the γ ray of 59.54 keV. The coupling is eQVzz, for the ground level's tabulated quadrupole moment Q of +3886 mb (Stone, IAEA, INDC(NDS)-0833, 2021).", "The isomer shift is against NpAl₂, from the density at the nucleus by a straight line that is fitted to the measured shifts of 6 sites. So few sites, of which only one is in a metal, make the known error itself unsure. The one of Np(VI) was missed by 16 mm/s when it was left out of the fit. We haven't compared this nucleus's calculated couplings with measured ones.", "Spin–orbit coupling is left out, which can move the gradients at and beside Np and Te. In our tests it moved some heavy elements' by next to nothing, and Bi's in Bi₂Se₃ by over half.", "The gradients are those of the magnetic state, whose order, uneven filling of the orbitals or slight distortion can give a site a gradient or an asymmetry that the structure's symmetry forbids.", "The remaining notes are on the crystal's structure and ground state.", "A partly filled 5f shell has several states in r²SCAN, and a calculation can end in one that is up to 0.1 eV per atom above the lowest, with another gap and another ranking of the magnetic orders.", "The ground state's moments on neptunium are the spins alone, without the orbital moments that spin–orbit coupling brings. The real moments on neptunium, and their order, may be quite different, or they may vanish.", "The ground state's two gaps alone don't show whether spin–orbit coupling has inverted the bands.", "With moments on an open 5f shell, the gap in r²SCAN+rVV10 was typically one to two thirds of HSE06's in our tests, both without spin–orbit coupling, which may narrow them.", "With spin–orbit coupling a gap in r²SCAN+rVV10 is usually too narrow, unless the bands are inverted, so it needn't be nearer the real one than the gap without.", "r²SCAN+rVV10 can choose the wrong magnetic order, or give one to a crystal that really has none."], "caution": "The crystal's structure or ground state is in some doubt; see the notes after the results.", "values": {"sites": {"Np": {"isomer_shift_mm_per_s": 24, "quadrupole_coupling_mm_per_s": null}}}, "structure": {"cell": {"a": 4.466, "b": 15.872, "c": 11.874}, "sites": [["Rb", "4c", 0, 0.2539, 0.25], ["Zn", "4c", 0, 0.5397, 0.25], ["Np", "4a", 0, 0, 0], ["Te", "4c", 0, 0.9357, 0.25], ["Te", "8f", 0, 0.3687, 0.5649]], "relaxed_in": "r²SCAN+rVV10", "starting_structure": "a calculated one from the Alexandria database"}, "ground_state": {"method": "r²SCAN+rVV10", "program": "dft", "energy_above_hull_meV_per_atom": 4, "magnetic_order": "ferromagnetic", "kind_of_order_is_decided_in_this_method": false}, "notes_on_the_results": {"notes": ["At Np the calculation gives a quadrupole coupling eQVzz of +17.38 mm/s, from Vzz = +8.88 towards a neighbouring Te and η = 0.22, with Vzz in 10²¹ V/m².", "No quadrupole coupling is given as a value, since the f shell may be partly filled, and this calculation can't be relied on for which of its orbitals are filled.", "No hyperfine field is given, since at Np it usually comes mostly from the 5f electrons' orbital moment, which needs spin–orbit coupling.", "The remaining notes are on the crystal's structure and ground state.", "The magnetic order is undecided, since the lowest states are too close to rank with confidence.", "The gap depends on the order: in r²SCAN+rVV10 and on the same k-points, another state, with opposed spins and no net moment, has a gap that is 0.06 eV wider."]}, "run_times": {"this_property": ["r²SCAN+rVV10 single point with electric field gradients (12 atoms, 120 k-points, spin-polarised, 800 eV cutoff): 3.6 min on 16 vCPUs (Intel Xeon)."]}}